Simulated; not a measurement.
{"formula": "C8H8N6NiS2", "space_group": "P2_1/c", "property": "Bader charges", "method": {"name": "r²SCAN+rVV10, with Bader's analysis of the density", "program": "our DFT code", "known_error": "In our tests on over 100 crystals, our DFT code's and VASP's mean charges of an element differed by 0.01 e in the median, and by about 0.3 e at most, in perchlorates, where our DFT code's match a calculation with all the electrons."}, "notes": ["Sites are numbered by element in the order of the structure's list, and are given only where an element's atoms differ by 0.05 e or more.", "A Bader charge is not an oxidation state: in a salt it's usually smaller, and in an alloy it also counts how the atoms share the space.", "Our own script averages the atoms' charges, and gives any maximum of the density on a bond between two like atoms of a non-metal or metalloid to those atoms.", "The remaining notes are on the crystal's structure and ground state.", "Without a U, the gap in r²SCAN+rVV10 of a compound with moments on an open d shell can be several times too narrow.", "r²SCAN+rVV10 can choose the wrong magnetic order, or give one to a crystal that really has none."], "caution": "The crystal's structure or ground state is in some doubt; see the notes after the results.", "values": {"mean_charges_e": {"Ni": 1.21, "C": 0.61, "N": -1.35, "H": 0.21, "S": 0.17}, "charges_of_unlike_sites_e": {"C1": 0.56, "C2": 0.42, "C3": 1.08, "C4": 0.37, "N1": -1.4, "N2": -1.3, "N3": -1.35, "H1": 0.1, "H2": 0.49, "H3": 0.12, "H4": 0.14}, "mean_basin_volumes_Å3": {"Ni": 9.5, "C": 10.1, "N": 14.2, "H": 5.2, "S": 27.3}}, "structure": {"cell": {"a": 7.588, "b": 5.501, "c": 13.771, "beta": 108.01}, "sites": [["Ni", "2a", 0, 0, 0], ["C", "4e", 0.0646, 0.0151, 0.4001], ["C", "4e", 0.3482, 0.7111, 0.1281], ["C", "4e", 0.4158, 0.0703, 0.0873], ["C", "4e", 0.4633, 0.2672, 0.8345], ["N", "4e", 0.0827, 0.2078, 0.4379], ["N", "4e", 0.2738, 0.5772, 0.579], ["N", "4e", 0.4241, 0.0384, 0.861], ["H", "4e", 0.2631, 0.5587, 0.1337], ["H", "4e", 0.2962, 0.5369, 0.3477], ["H", "4e", 0.3566, 0.1104, 0.2916], ["H", "4e", 0.4071, 0.251, 0.056], ["S", "4e", 0.026, 0.7467, 0.3469]], "relaxed_in": "r²SCAN+rVV10", "starting_structure": "a measured one from the Crystallography Open Database"}, "ground_state": {"method": "r²SCAN+rVV10", "program": "our DFT code", "energy_above_hull_meV_per_atom": 195, "magnetic_order": "ferromagnetic", "kind_of_order_is_decided_in_this_method": false}, "notes_on_the_results": {"notes": ["The remaining notes are on the crystal's structure and ground state.", "Its volume ends 5% smaller than in the measured structure from which it began. The calculation leaves out thermal and zero-point expansion.", "The magnetic order is undecided, since the lowest states are too close to rank with confidence."]}, "run_times": {"this_property": ["Our DFT code, r²SCAN+rVV10 single point with Bader charges (50 atoms, 96 k-points, spin-polarised): 1.8 min on 16 vCPUs (AMD EPYC)."]}}